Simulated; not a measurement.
{"formula": "GeO2", "space_group": "Cc", "property": "Bader charges", "method": {"name": "r²SCAN, with Bader's analysis of the density", "program": "our DFT code", "known_error": "In our tests on over 100 crystals, our DFT code's and VASP's mean charges of an element differed by 0.01 e in the median, and by about 0.3 e at most, in perchlorates, where our DFT code's match a calculation with all the electrons."}, "notes": ["A Bader charge is not an oxidation state: in a salt it's usually smaller, and in an alloy it also counts how the atoms share the space.", "Our own script averages the atoms' charges, and gives any maximum of the density on a bond between two like atoms of a non-metal or metalloid to those atoms.", "The remaining notes are on the crystal's structure and ground state.", "The gap in r²SCAN is typically 20 to 30% too narrow, by our tests."], "values": {"mean_charges_e": {"Ge": 2.56, "O": -1.28}, "mean_basin_volumes_Å3": {"Ge": 7.9, "O": 18.7}}, "structure": {"cell": {"a": 5.12, "b": 8.881, "c": 8.526, "beta": 91.7}, "sites": [["Ge", "4a", 0, 0.1197, 0], ["Ge", "4a", 0.0051, 0.2192, 0.627], ["O", "4a", 0.3322, 0.1265, 0.0503], ["O", "4a", 0.3347, 0.2683, 0.6339], ["O", "4a", 0.404, 0.3148, 0.3158], ["O", "4a", 0.4158, 0.43, 0.0037]], "relaxed_in": "r²SCAN", "starting_structure": "a calculated one from the Alexandria database"}, "ground_state": {"method": "r²SCAN", "program": "our DFT code", "energy_above_hull_meV_per_atom": 90, "magnetic_order": "none"}, "notes_on_the_results": {"notes": ["The basins leave out 6% of the cell, where the density is under 0.001 electrons per bohr³.", "The remaining notes are on the crystal's structure and ground state.", "The crystal lies 90 meV per atom above another structure of this formula, one from the Materials Project in space group P4_2/mnm."]}, "run_times": {"this_property": ["Our DFT code, r²SCAN single point with Bader charges (12 atoms, 245 k-points): 39 s on 4 vCPUs (AMD EPYC)."]}}